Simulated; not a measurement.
{"formula": "Y10Ta4O25", "space_group": "Pm", "property": "electric field gradients and quadrupole couplings", "method": {"name": "r²SCAN", "program": "dft", "known_error": "In our tests on 74 crystals, 83 quadrupole couplings of various elements lay typically 10% from the measured ones, and within 25% four times in five, though small ones can be far off."}, "notes": ["The gradients are for atoms at rest. Vzz is the tensor's principal value of largest size. A coupling is the size of eQVzz/h, for the isotope's tabulated quadrupole moment Q (Stone, IAEA, INDC(NDS)-0833, 2021). A site's number counts its element's sites in the structure's order.", "Spin–orbit coupling is left out, which can move the gradients at and beside Ta. In our tests it moved some heavy elements' by next to nothing, and Bi's in Bi₂Se₃ by over half.", "The remaining notes are on the crystal's structure and ground state.", "In a wide-gap oxide of Ti, V, Nb, Ta, Mo or W, the gap in r²SCAN is typically 0 to 15% below the measured edge of absorption, by our tests."], "caution": "Some of these results are doubtful; see the notes after them.", "values": {"sites": {"Y1": {"Vzz_1e21_V_per_m2": 14.6, "asymmetry": 0.48}, "Y2": {"Vzz_1e21_V_per_m2": -8.11, "asymmetry": 0.04}, "Y3": {"Vzz_1e21_V_per_m2": 14.5, "asymmetry": 0.47}, "Y4": {"Vzz_1e21_V_per_m2": 14.5, "asymmetry": 0.48}, "Y5": {"Vzz_1e21_V_per_m2": 14.6, "asymmetry": 0.48}, "Y6": {"Vzz_1e21_V_per_m2": 12.7, "asymmetry": 0.16}, "Y7": {"Vzz_1e21_V_per_m2": 14.8, "asymmetry": 0.56}, "Y8": {"Vzz_1e21_V_per_m2": 14.6, "asymmetry": 0.48}, "Y9": {"Vzz_1e21_V_per_m2": 14.5, "asymmetry": 0.45}, "Y10": {"Vzz_1e21_V_per_m2": 14.7, "asymmetry": 0.48}, "Y11": {"Vzz_1e21_V_per_m2": 14.8, "asymmetry": 0.49}, "Y12": {"Vzz_1e21_V_per_m2": 14.5, "asymmetry": 0.45}, "Y13": {"Vzz_1e21_V_per_m2": 14.5, "asymmetry": 0.48}, "Y14": {"Vzz_1e21_V_per_m2": 9.52, "asymmetry": 0.94}, "Y15": {"Vzz_1e21_V_per_m2": 9.54, "asymmetry": 0.92}, "Y16": {"Vzz_1e21_V_per_m2": 9.26, "asymmetry": 0.92}, "Y17": {"Vzz_1e21_V_per_m2": -7.21, "asymmetry": 0.64}, "Y18": {"Vzz_1e21_V_per_m2": 9.3, "asymmetry": 0.91}, "Y19": {"Vzz_1e21_V_per_m2": 1.34, "asymmetry": 0.6}, "Y20": {"Vzz_1e21_V_per_m2": 9.31, "asymmetry": 0.91}, "Ta1": {"Vzz_1e21_V_per_m2": -31.0, "asymmetry": 0.2, "isotope": "181Ta", "quadrupole_coupling_size_MHz": 2380, "highest_NQR_line_MHz": 508}, "Ta2": {"Vzz_1e21_V_per_m2": -20.0, "asymmetry": 0.52, "isotope": "181Ta", "quadrupole_coupling_size_MHz": 1536, "highest_NQR_line_MHz": 320}, "Ta3": {"Vzz_1e21_V_per_m2": -48.2, "asymmetry": 0.11, "isotope": "181Ta", "quadrupole_coupling_size_MHz": 3697, "highest_NQR_line_MHz": 791}, "Ta4": {"Vzz_1e21_V_per_m2": -20.1, "asymmetry": 0.53, "isotope": "181Ta", "quadrupole_coupling_size_MHz": 1542, "highest_NQR_line_MHz": 321}, "Ta5": {"Vzz_1e21_V_per_m2": -20.2, "asymmetry": 0.32, "isotope": "181Ta", "quadrupole_coupling_size_MHz": 1548, "highest_NQR_line_MHz": 328}, "Ta6": {"Vzz_1e21_V_per_m2": -19.9, "asymmetry": 0.53, "isotope": "181Ta", "quadrupole_coupling_size_MHz": 1526, "highest_NQR_line_MHz": 317}, "Ta7": {"Vzz_1e21_V_per_m2": -19.4, "asymmetry": 0.46, "isotope": "181Ta", "quadrupole_coupling_size_MHz": 1485, "highest_NQR_line_MHz": 311}, "Ta8": {"Vzz_1e21_V_per_m2": -19.8, "asymmetry": 0.24, "isotope": "181Ta", "quadrupole_coupling_size_MHz": 1518, "highest_NQR_line_MHz": 323}, "O1": {"Vzz_1e21_V_per_m2": -1.57, "asymmetry": 0.52, "Vzz_axis": "at 24° to its shortest bond (to Y)", "isotope": "17O", "quadrupole_coupling_size_MHz": 0.974, "highest_NQR_line_MHz": 0.279}, "O2": {"Vzz_1e21_V_per_m2": -2.79, "asymmetry": 0.64, "Vzz_axis": "along c (towards a neighbouring Y)", "isotope": "17O", "quadrupole_coupling_size_MHz": 1.73, "highest_NQR_line_MHz": 0.485}, "O3": {"Vzz_1e21_V_per_m2": -1.77, "asymmetry": 0.75, "Vzz_axis": "at 29° to its shortest bond (to Y)", "isotope": "17O", "quadrupole_coupling_size_MHz": 1.09, "highest_NQR_line_MHz": 0.302}, "O4": {"Vzz_1e21_V_per_m2": 1.46, "asymmetry": 0.94, "Vzz_axis": "along b", "isotope": "17O", "quadrupole_coupling_size_MHz": 0.903, "highest_NQR_line_MHz": 0.241}, "O5": {"Vzz_1e21_V_per_m2": -1.78, "asymmetry": 0.82, "Vzz_axis": "at 29° to its shortest bond (to Y)", "isotope": "17O", "quadrupole_coupling_size_MHz": 1.1, "highest_NQR_line_MHz": 0.301}, "O6": {"Vzz_1e21_V_per_m2": -3.56, "asymmetry": 0.59, "Vzz_axis": "at 90° to its shortest bond (to Ta)", "isotope": "17O", "quadrupole_coupling_size_MHz": 2.2, "highest_NQR_line_MHz": 0.623}, "O7": {"Vzz_1e21_V_per_m2": 1.51, "asymmetry": 0.88, "Vzz_axis": "along b", "isotope": "17O", "quadrupole_coupling_size_MHz": 0.934, "highest_NQR_line_MHz": 0.252}, "O8": {"Vzz_1e21_V_per_m2": -3.71, "asymmetry": 0.95, "Vzz_axis": "at 80° to its shortest bond (to Ta)", "isotope": "17O", "quadrupole_coupling_size_MHz": 2.3, "highest_NQR_line_MHz": 0.613}, "O9": {"Vzz_1e21_V_per_m2": -1.98, "asymmetry": 0.3, "Vzz_axis": "at 17° to its shortest bond (to Y)", "isotope": "17O", "quadrupole_coupling_size_MHz": 1.22, "highest_NQR_line_MHz": 0.361}, "O10": {"Vzz_1e21_V_per_m2": -3.73, "asymmetry": 0.59, "Vzz_axis": "at 90° to its shortest bond (to Ta)", "isotope": "17O", "quadrupole_coupling_size_MHz": 2.31, "highest_NQR_line_MHz": 0.653}, "O11": {"Vzz_1e21_V_per_m2": 1.44, "asymmetry": 0.87, "Vzz_axis": "along b", "isotope": "17O", "quadrupole_coupling_size_MHz": 0.89, "highest_NQR_line_MHz": 0.24}, "O12": {"Vzz_1e21_V_per_m2": -1.76, "asymmetry": 0.84, "Vzz_axis": "at 28° to its shortest bond (to Y)", "isotope": "17O", "quadrupole_coupling_size_MHz": 1.09, "highest_NQR_line_MHz": 0.296}, "O13": {"Vzz_1e21_V_per_m2": -3.56, "asymmetry": 0.6, "Vzz_axis": "at 90° to its shortest bond (to Ta)", "isotope": "17O", "quadrupole_coupling_size_MHz": 2.2, "highest_NQR_line_MHz": 0.623}, "O14": {"Vzz_1e21_V_per_m2": 1.46, "asymmetry": 0.89, "Vzz_axis": "along b", "isotope": "17O", "quadrupole_coupling_size_MHz": 0.906, "highest_NQR_line_MHz": 0.244}, "O15": {"Vzz_1e21_V_per_m2": 1.83, "asymmetry": 0.84, "Vzz_axis": "at 34° to its shortest bond (to Ta)", "isotope": "17O", "quadrupole_coupling_size_MHz": 1.14, "highest_NQR_line_MHz": 0.308}, "O16": {"Vzz_1e21_V_per_m2": -3.49, "asymmetry": 0.61, "Vzz_axis": "at 90° to its shortest bond (to Ta)", "isotope": "17O", "quadrupole_coupling_size_MHz": 2.16, "highest_NQR_line_MHz": 0.609}, "O17": {"Vzz_1e21_V_per_m2": 2.1, "asymmetry": 0.02, "Vzz_axis": "at 26° to its shortest bond (to Ta)", "isotope": "17O", "quadrupole_coupling_size_MHz": 1.3, "highest_NQR_line_MHz": 0.39}, "O18": {"Vzz_1e21_V_per_m2": -1.76, "asymmetry": 0.84, "Vzz_axis": "at 29° to its shortest bond (to Y)", "isotope": "17O", "quadrupole_coupling_size_MHz": 1.09, "highest_NQR_line_MHz": 0.296}, "O19": {"Vzz_1e21_V_per_m2": -3.38, "asymmetry": 0.6, "Vzz_axis": "at 89° to its shortest bond (to Ta)", "isotope": "17O", "quadrupole_coupling_size_MHz": 2.09, "highest_NQR_line_MHz": 0.592}, "O20": {"Vzz_1e21_V_per_m2": 1.45, "asymmetry": 0.92, "Vzz_axis": "along b", "isotope": "17O", "quadrupole_coupling_size_MHz": 0.9, "highest_NQR_line_MHz": 0.241}, "O21": {"Vzz_1e21_V_per_m2": -1.78, "asymmetry": 0.76, "Vzz_axis": "at 29° to its shortest bond (to Y)", "isotope": "17O", "quadrupole_coupling_size_MHz": 1.1, "highest_NQR_line_MHz": 0.304}, "O22": {"Vzz_1e21_V_per_m2": -3.55, "asymmetry": 0.59, "Vzz_axis": "at 90° to its shortest bond (to Ta)", "isotope": "17O", "quadrupole_coupling_size_MHz": 2.2, "highest_NQR_line_MHz": 0.622}, "O23": {"Vzz_1e21_V_per_m2": 2.26, "asymmetry": 0.91, "Vzz_axis": "at 63° to its shortest bond (to Ta)", "isotope": "17O", "quadrupole_coupling_size_MHz": 1.4, "highest_NQR_line_MHz": 0.376}, "O24": {"Vzz_1e21_V_per_m2": 2.28, "asymmetry": 0.96, "Vzz_axis": "at 61° to its shortest bond (to Ta)", "isotope": "17O", "quadrupole_coupling_size_MHz": 1.41, "highest_NQR_line_MHz": 0.376}, "O25": {"Vzz_1e21_V_per_m2": 3.42, "asymmetry": 0.91, "Vzz_axis": "along b", "isotope": "17O", "quadrupole_coupling_size_MHz": 2.11, "highest_NQR_line_MHz": 0.567}, "O26": {"Vzz_1e21_V_per_m2": 3.44, "asymmetry": 0.93, "Vzz_axis": "along b", "isotope": "17O", "quadrupole_coupling_size_MHz": 2.13, "highest_NQR_line_MHz": 0.57}, "O27": {"Vzz_1e21_V_per_m2": 2.42, "asymmetry": 0.98, "isotope": "17O", "quadrupole_coupling_size_MHz": 1.5, "highest_NQR_line_MHz": 0.397}, "O28": {"Vzz_1e21_V_per_m2": 2.04, "asymmetry": 0.26, "Vzz_axis": "at 41° to its shortest bond (to Ta)", "isotope": "17O", "quadrupole_coupling_size_MHz": 1.26, "highest_NQR_line_MHz": 0.374}, "O29": {"Vzz_1e21_V_per_m2": 3.34, "asymmetry": 0.91, "Vzz_axis": "along b", "isotope": "17O", "quadrupole_coupling_size_MHz": 2.07, "highest_NQR_line_MHz": 0.556}, "O30": {"Vzz_1e21_V_per_m2": 1.22, "asymmetry": 0.52, "Vzz_axis": "at 47° to its shortest bond (to Ta)", "isotope": "17O", "quadrupole_coupling_size_MHz": 0.756, "highest_NQR_line_MHz": 0.216}, "O31": {"Vzz_1e21_V_per_m2": 2.26, "asymmetry": 0.92, "Vzz_axis": "at 62° to its shortest bond (to Ta)", "isotope": "17O", "quadrupole_coupling_size_MHz": 1.4, "highest_NQR_line_MHz": 0.374}, "O32": {"Vzz_1e21_V_per_m2": 2.28, "asymmetry": 0.98, "isotope": "17O", "quadrupole_coupling_size_MHz": 1.41, "highest_NQR_line_MHz": 0.375}, "O33": {"Vzz_1e21_V_per_m2": 3.55, "asymmetry": 0.89, "Vzz_axis": "along b", "isotope": "17O", "quadrupole_coupling_size_MHz": 2.2, "highest_NQR_line_MHz": 0.592}, "O34": {"Vzz_1e21_V_per_m2": 3.47, "asymmetry": 0.93, "Vzz_axis": "along b", "isotope": "17O", "quadrupole_coupling_size_MHz": 2.14, "highest_NQR_line_MHz": 0.574}, "O35": {"Vzz_1e21_V_per_m2": 2.28, "asymmetry": 0.97, "Vzz_axis": "at 61° to its shortest bond (to Ta)", "isotope": "17O", "quadrupole_coupling_size_MHz": 1.41, "highest_NQR_line_MHz": 0.376}, "O36": {"Vzz_1e21_V_per_m2": 1.6, "asymmetry": 0.81, "Vzz_axis": "at 55° to its shortest bond (to Ta)", "isotope": "17O", "quadrupole_coupling_size_MHz": 0.989, "highest_NQR_line_MHz": 0.27}, "O37": {"Vzz_1e21_V_per_m2": -3.58, "asymmetry": 0.89, "Vzz_axis": "at 65° to its shortest bond (to Ta)", "isotope": "17O", "quadrupole_coupling_size_MHz": 2.21, "highest_NQR_line_MHz": 0.596}, "O38": {"Vzz_1e21_V_per_m2": 4.87, "asymmetry": 0.36, "Vzz_axis": "along b", "isotope": "17O", "quadrupole_coupling_size_MHz": 3.01, "highest_NQR_line_MHz": 0.881}, "O39": {"Vzz_1e21_V_per_m2": 2.12, "asymmetry": 0.92, "Vzz_axis": "at 68° to its shortest bond (to Ta)", "isotope": "17O", "quadrupole_coupling_size_MHz": 1.32, "highest_NQR_line_MHz": 0.352}, "O40": {"Vzz_1e21_V_per_m2": 2.27, "asymmetry": 0.97, "isotope": "17O", "quadrupole_coupling_size_MHz": 1.41, "highest_NQR_line_MHz": 0.374}, "O41": {"Vzz_1e21_V_per_m2": 3.57, "asymmetry": 0.89, "Vzz_axis": "along b", "isotope": "17O", "quadrupole_coupling_size_MHz": 2.21, "highest_NQR_line_MHz": 0.596}, "O42": {"Vzz_1e21_V_per_m2": 3.45, "asymmetry": 0.91, "Vzz_axis": "along b", "isotope": "17O", "quadrupole_coupling_size_MHz": 2.14, "highest_NQR_line_MHz": 0.573}, "O43": {"Vzz_1e21_V_per_m2": 2.27, "asymmetry": 0.92, "Vzz_axis": "at 63° to its shortest bond (to Ta)", "isotope": "17O", "quadrupole_coupling_size_MHz": 1.41, "highest_NQR_line_MHz": 0.377}, "O44": {"Vzz_1e21_V_per_m2": 2.25, "asymmetry": 0.99, "isotope": "17O", "quadrupole_coupling_size_MHz": 1.39, "highest_NQR_line_MHz": 0.369}, "O45": {"Vzz_1e21_V_per_m2": -3.43, "asymmetry": 0.98, "isotope": "17O", "quadrupole_coupling_size_MHz": 2.12, "highest_NQR_line_MHz": 0.563}, "O46": {"Vzz_1e21_V_per_m2": 3.37, "asymmetry": 0.93, "Vzz_axis": "along b", "isotope": "17O", "quadrupole_coupling_size_MHz": 2.08, "highest_NQR_line_MHz": 0.557}, "O47": {"Vzz_1e21_V_per_m2": 2.57, "asymmetry": 0.34, "Vzz_axis": "towards a neighbouring Ta", "isotope": "17O", "quadrupole_coupling_size_MHz": 1.59, "highest_NQR_line_MHz": 0.467}, "O48": {"Vzz_1e21_V_per_m2": -2.37, "asymmetry": 0.97, "Vzz_axis": "along b", "isotope": "17O", "quadrupole_coupling_size_MHz": 1.47, "highest_NQR_line_MHz": 0.39}, "O49": {"Vzz_1e21_V_per_m2": 3.56, "asymmetry": 0.89, "Vzz_axis": "along b", "isotope": "17O", "quadrupole_coupling_size_MHz": 2.2, "highest_NQR_line_MHz": 0.593}, "O50": {"Vzz_1e21_V_per_m2": -3.09, "asymmetry": 0.72, "Vzz_axis": "at 72° to its shortest bond (to Ta)", "isotope": "17O", "quadrupole_coupling_size_MHz": 1.91, "highest_NQR_line_MHz": 0.529}}}, "structure": {"cell": {"a": 6.449, "b": 3.715, "c": 42.509, "beta": 92.95}, "sites": [["Y", "1a", 0, 0, 0], ["Y", "1a", 0.0293, 0, 0.2076], ["Y", "1a", 0.121, 0, 0.4256], ["Y", "1a", 0.1891, 0, 0.639], ["Y", "1a", 0.2788, 0, 0.8571], ["Y", "1a", 0.3323, 0, 0.0739], ["Y", "1a", 0.4021, 0, 0.2821], ["Y", "1a", 0.4703, 0, 0.4952], ["Y", "1a", 0.5586, 0, 0.7133], ["Y", "1a", 0.6244, 0, 0.9273], ["Y", "1a", 0.751, 0, 0.3513], ["Y", "1a", 0.8397, 0, 0.5694], ["Y", "1a", 0.9075, 0, 0.7829], ["Y", "1b", 0.1082, 0.5, 0.93], ["Y", "1b", 0.2348, 0.5, 0.3557], ["Y", "1b", 0.3909, 0.5, 0.787], ["Y", "1b", 0.5138, 0.5, 0.2124], ["Y", "1b", 0.6734, 0.5, 0.6433], ["Y", "1b", 0.829, 0.5, 0.0707], ["Y", "1b", 0.9546, 0.5, 0.4994], ["Ta", "1a", 0.6765, 0, 0.1428], ["Ta", "1b", 0.0351, 0.5, 0.7141], ["Ta", "1b", 0.1586, 0.5, 0.1393], ["Ta", "1b", 0.3163, 0.5, 0.5703], ["Ta", "1b", 0.4723, 0.5, 0.0025], ["Ta", "1b", 0.598, 0.5, 0.4265], ["Ta", "1b", 0.7543, 0.5, 0.858], ["Ta", "1b", 0.8813, 0.5, 0.2823], ["O", "1a", -0.0067, 0, 0.0528], ["O", "1a", -0.0261, 0, 0.1559], ["O", "1a", 0.0661, 0, 0.3739], ["O", "1a", 0.1329, 0, 0.4786], ["O", "1a", 0.2237, 0, 0.8053], ["O", "1a", 0.2437, 0, 0.5784], ["O", "1a", 0.2894, 0, 0.91], ["O", "1a", 0.3096, 0, 0.1343], ["O", "1a", 0.3373, 0, 0.2314], ["O", "1a", 0.3971, 0, 0.0099], ["O", "1a", 0.4128, 0, 0.3352], ["O", "1a", 0.5053, 0, 0.6615], ["O", "1a", 0.525, 0, 0.4345], ["O", "1a", 0.57, 0, 0.7663], ["O", "1a", 0.6521, 0, 0.0969], ["O", "1a", 0.6813, 0, 0.8658], ["O", "1a", 0.6705, 0, 0.1919], ["O", "1a", 0.7866, 0, 0.5176], ["O", "1a", 0.8118, 0, 0.2901], ["O", "1a", 0.8514, 0, 0.6224], ["O", "1a", 0.9434, 0, 0.9485], ["O", "1a", 0.9626, 0, 0.7222], ["O", "1b", 0.0086, 0.5, 0.5557], ["O", "1b", 0.0436, 0.5, 0.7623], ["O", "1b", 0.0531, 0.5, 0.8654], ["O", "1b", 0.0708, 0.5, 0.669], ["O", "1b", 0.1662, 0.5, 0.9865], ["O", "1b", 0.1972, 0.5, 0.0938], ["O", "1b", 0.1784, 0.5, 0.2894], ["O", "1b", 0.1988, 0.5, 0.1858], ["O", "1b", 0.29, 0.5, 0.4117], ["O", "1b", 0.3252, 0.5, 0.6186], ["O", "1b", 0.3337, 0.5, 0.7209], ["O", "1b", 0.3517, 0.5, 0.5251], ["O", "1b", 0.4464, 0.5, 0.8431], ["O", "1b", 0.486, 0.5, 0.0506], ["O", "1b", 0.5129, 0.5, 0.9572], ["O", "1b", 0.5538, 0.5, 0.1505], ["O", "1b", 0.5732, 0.5, 0.2685], ["O", "1b", 0.6059, 0.5, 0.4747], ["O", "1b", 0.6148, 0.5, 0.5769], ["O", "1b", 0.6348, 0.5, 0.3814], ["O", "1b", 0.7274, 0.5, 0.6995], ["O", "1b", 0.759, 0.5, 0.9061], ["O", "1b", 0.7726, 0.5, 0.0088], ["O", "1b", 0.7925, 0.5, 0.813], ["O", "1b", 0.8742, 0.5, 0.124], ["O", "1b", 0.8854, 0.5, 0.3305], ["O", "1b", 0.8965, 0.5, 0.4333], ["O", "1b", 0.9136, 0.5, 0.2364]], "relaxed_in": "r²SCAN", "starting_structure": "a calculated one from the Materials Project"}, "ground_state": {"method": "r²SCAN", "program": "dft", "energy_above_hull_meV_per_atom": 47, "magnetic_order": "none"}, "notes_on_the_results": {"notes": ["By Löwdin's projections, O10's p orbital along the axis of Vzz holds 1.71 electrons, and the two across it 1.63 each on average; O38's p orbital along the axis of Vzz holds 1.56 electrons, and the two across it 1.70 each on average; O8's p orbital along the axis of Vzz holds 1.72 electrons, and the two across it 1.63 each on average. These counts move charge from anions to cations, so they compare only between sites with like neighbours, and to about 0.03 electron. In our tests an imbalance of under 0.2 electron followed the gradient poorly.", "Where the asymmetry is near 1, Vzz's sign and axis say little.", "The remaining notes are on the crystal's structure and ground state.", "The crystal's relaxation moved far from the starting structure."]}, "run_times": {"this_property": ["r²SCAN single point with electric field gradients (78 atoms, 50 k-points): 78 s on 16 vCPUs (AMD EPYC).", "r²SCAN single point (78 atoms, 50 k-points): 2.8 min on 16 vCPUs (AMD EPYC).", "Together these used 65 vCPU-minutes."]}}